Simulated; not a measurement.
{"formula": "MgO", "space_group": "P6_3mc", "property": "spin–orbit splittings at the band edges", "method": {"name": "r²SCAN with spin–orbit coupling", "program": "dft", "known_error": "In our tests on 11 semiconductors with no atom heavier than tellurium, r²SCAN's split-off energies were typically 5% under the measured ones (in Carrier and Wei, arXiv:cond-mat/0403409), while its gaps are usually too narrow, and its spin splittings have had only one test against measurement (Sakano et al., arXiv:1205.3005)."}, "notes": ["The bands, and so the gap, were made self-consistent with spin–orbit coupling, with no atom moved.", "The remaining notes are on the crystal's structure and ground state.", "The gap in r²SCAN is typically 20 to 30% too narrow, by our tests."], "structure": {"cell": {"a": 3.289, "c": 5.031}, "sites": [["Mg", "2b", "1/3", "2/3", 0], ["O", "2b", "1/3", "2/3", 0.3951]], "relaxed_in": "r²SCAN", "starting_structure": "a calculated one from the Open Quantum Materials Database"}, "values": {"r²SCAN_gap_without_the_coupling_eV": 4.22, "r²SCAN_gap_with_the_coupling_eV": 4.22, "valence_top_at": "Γ", "conduction_bottom_at": "Γ", "valence_spin_splitting_meV": 0, "valence_spin_splitting_coefficient_α_eV_Å": "under 0.05", "conduction_spin_splitting_meV": 0, "conduction_spin_splitting_coefficient_α_eV_Å": "under 0.05"}, "measured": ["Measured on MgO (rocksalt, Fm-3m): band gap 7.5 eV (direct).", "Measured on MgO (magnesia, Fm-3m): band gap 7.8 eV."], "ground_state": {"method": "r²SCAN", "program": "dft", "energy_above_hull_meV_per_atom": 114, "magnetic_order": "none"}, "notes_on_the_results": {"notes": ["Without the coupling, neither edge is a threefold level that lies clear of the other bands, so no split-off energy is given.", "Spins at the valence edge: the band's two branches lie within 1 meV of each other. Near Γ they have no splitting that is linear in k, or one with a coefficient under 0.05 eV Å. The fit gives about 0.008, which is too small to be resolved here.", "Spins at the conduction edge: the band's two branches lie within 1 meV of each other. Near Γ they have no splitting that is linear in k, or one with a coefficient under 0.05 eV Å.", "The remaining notes are on the crystal's structure and ground state.", "The crystal lies 114 meV per atom above another structure of this formula, a measured one (COD 9006768) in space group Fm-3m."]}, "run_times": {"this_property": ["r²SCAN+SOC single point with band energies (4 atoms, 245 k-points, with a search for the band edges over many further k-points): 8 s on 4 vCPUs (AMD EPYC)."]}}